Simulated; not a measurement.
{"formula": "Zr3NbN3", "space_group": "Cmcm", "property": "plasma frequency and Fermi velocity", "method": {"name": "r²SCAN", "program": "The DFT code and BoltzTraP2 26.3.1", "known_error": "In our tests on 28 metals, its plasma frequencies missed the measured ones by 13% in the median and were mostly too high, most of all in the magnets Fe and FeSn, at 1.7 and 2.6 times the measured."}, "notes": ["BoltzTraP2 interpolated the bands from 3502 irreducible k-points. The sums over the Fermi surface are at 300 K, without spin–orbit coupling. The plasma frequency is Drude's, unscreened. All electrons are taken to have one mean free path λ, which isn't calculated. Correlations that make electrons heavier are left out."], "values": {"plasma_frequency_eV": 4.15, "rms_fermi_velocity_1e5_m_per_s": 4.31, "resistivity_times_mean_free_path_1e-16_ohm_m2": 13.8, "lowest_plasma_frequency_eV": 3.98, "highest_plasma_frequency_eV": 4.38, "resistivity_times_mean_free_path_along_best_axis_1e-16_ohm_m2": 13.1, "resistivity_times_mean_free_path_along_worst_axis_1e-16_ohm_m2": 14.9}, "structure": {"cell": {"a": 8.821, "b": 9.109, "c": 4.628}, "sites": [["Zr", "4c", 0, 0.1194, 0.25], ["Zr", "8g", 0.2401, 0.376, 0.25], ["Nb", "4c", 0, 0.6389, 0.25], ["N", "4c", 0, 0.8746, 0.25], ["N", "8g", 0.2466, 0.6251, 0.25]], "relaxed_in": "r²SCAN", "starting_structure": "a calculated one from the Alexandria database"}, "ground_state": {"method": "r²SCAN", "program": "dft", "energy_above_hull_meV_per_atom": 78, "magnetic_order": "none"}, "notes_on_the_results": {"notes": ["The plasma frequency is 4.38 eV along b, 4.10 along c and 3.98 along a, with a root mean square of 4.15. On their own k-mesh, these sums have 0.47 states per eV and atom at the Fermi level.", "The resistivity times λ is 13.1 × 10⁻¹⁶ Ω m² along a, 13.4 along c and 14.9 along b, with a harmonic mean of 13.8."]}, "run_times": {"this_property": ["r²SCAN single point with band energies, 11 runs (14 atoms, 216 k-points): from 11 s (bands at 197 k-points) to 55 s (bands at 1,168 k-points) on 16 vCPUs, summing to 5.7 min.", "BoltzTraP2, band interpolation and Boltzmann transport, 4 runs (14 atoms, 6 bands): from 4 s (74 irreducible k-points) to 10 s (1,280 irreducible k-points) on 4 vCPUs (Intel Xeon), summing to 23 s.", "BoltzTraP2, band interpolation and Boltzmann transport (14 atoms, 6 bands, 3,502 irreducible k-points): 38 s on 32 vCPUs (AMD EPYC).", "Together these used 1.9 vCPU-hours."]}}